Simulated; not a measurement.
{"property": "adsorption energy", "adsorbate": "Zr(NMe2)4", "adsorbate_name": "tetrakis(dimethylamido)zirconium", "adsorbate_formula": "C8H24N4Zr", "surface": "bare bixbyite Y₂O₃(111)", "series": ["Adsorption of compounds of Zr on bare bixbyite Y₂O₃(111), changing the ligands", "Adsorption of the compounds M(NMe2)4 on bare bixbyite Y₂O₃(111), changing the central atom M", "Adsorption of Zr(NMe2)4 on bare oxides, changing the oxide", "Adsorption of Zr(NMe2)4 on bixbyite Y₂O₃(111), changing how the surface is ended"], "definition": "The energy of the slab with one adsorbate, less those of the relaxed clean slab and the free adsorbate, so that a negative one means binding. It has no zero-point, thermal or spin–orbit term.", "method": "Plane-wave PAW DFT, with a dipole correction and Gaussian smearing of 0.01 eV, extrapolated to none. r²SCAN+rVV10 relaxed the slabs at a cutoff of 570 eV with the Γ point. rev-vdW-DF2, RPBE-D3, HSE06-D3 and ωB97M-V are self-consistent single points on those structures, at 510 eV (570 for ωB97M-V). D3 is the dftd3 library's, with zero damping for RPBE and Becke–Johnson damping for HSE06. The free adsorbate is in a box, at Γ, relaxed from a conformer that the learned potential OrbMol chose. The DFT code's cutoffs are the middle of a smooth edge, and its single points have its search for lower electronic states. The slab's runs have no spin, and that with the adsorbate was tested for a magnetic state.", "slab": "The slab was cut from the bulk crystal, with 3 trilayers, of which the lowest is held. Its back is bare and relaxed. Its cell has 72 O and 48 Y, and one adsorbate on one side, which is 0.52 per nm².", "search": "The learned potential PET-MAD with D3 and another learned potential proposed poses from 240 starts and 48 further moves. DFT took a few steps in 10 trials, and went on to relax 3. The search was for the whole molecule, and didn't look for its reactions, whose products may lie much lower. Starts were put in contact, so a barrier may lie between the gas and a structure here.", "known_errors": "Against 25 measured energies of small molecules on bare MgO, TiO₂ and ZnO, r²SCAN+rVV10 passed our check. It missed them by 0.12 eV on average (20% of their mean), always binding too strongly, and changes between like cases by 0.08 eV (23%). The other methods' errors in the energies were 9% in rev-vdW-DF2, 17% in RPBE-D3, 24% in HSE06-D3 and 19% in ωB97M-V. None of those adsorbates had Zr, so this case counts as unchecked. In 76 adsorptions of molecules on silicon and, less often, its oxide and nitride, mostly weak ones, the mean differences from our values corrected to CCSD(T) were 8% (0.05 eV) for r²SCAN+rVV10, 10% for rev-vdW-DF2, 12% for ωB97M-V, 15% for RPBE-D3 and 17% for HSE06-D3. In 70 random cases, two searches that were at least as thorough as this one differed by over 0.05 eV in five (by up to 1.2 eV, or about 50%), and in a sixth only one of them found a minimum with the molecule whole. So a lower structure is missed in a few per cent or more. In 25 cases, 1.3 to 2 times the area moved the energy by 0.02 eV on average (1%), and 0.19 at most. In 27 cases on nine crystalline faces, a slab half as thick again moved it by 0.01 eV on average (1%) and 0.08 at most, but on rutile TiO₂(110) the thickness moved it by up to 0.3 eV (12%).", "adsorption_energy_eV": {"r²SCAN+rVV10": -3.33, "rev-vdW-DF2": -2.81, "RPBE-D3": -2.85, "HSE06-D3": -3.62, "ωB97M-V": -3.55}, "agreement": "The 5 functionals agree on the sign. They span 0.81 eV, or 24% of r²SCAN+rVV10's value.", "log10_of_the_desorption_rate_per_s": {"about": "Only an estimate, which takes the binding energy for the barrier. Its prefactor of 1e16 per second is assumed, and could be off by two or three powers of ten. Each 0.1 eV of error in the energy is about another, and r²SCAN+rVV10 mostly binds too strongly, so the true rate is probably higher, and may lie outside the range. A reaction may come first.", "150 °C": {"r²SCAN+rVV10": -24, "range_over_the_functionals": [-27, -17]}, "300 °C": {"r²SCAN+rVV10": -13, "range_over_the_functionals": [-16, -9]}}, "in_r²SCAN+rVV10": {"geometry": {"about": "A bond here is a distance within 0.4 Å of the sum of two covalent radii, or 0.3 Å with H.", "binding": "Its Zr is bonded to 1 O of the surface; 2 of its N are each bonded to 1 Y of the surface.", "bonds_to_the_surface": {"adsorbate Zr (which had bonds to 4 N) to surface O (which had bonds to 3 Y)": {"ang": [2.05], "bond_index_ICOBI": [0.81]}, "adsorbate N (which had bonds to 2 C and 1 Zr) to surface Y (which had bonds to 5 O)": {"ang": [2.48, 2.49], "bond_index_ICOBI": [0.35, 0.32]}}, "height_of_its_lowest_N_over_the_outermost_O_ang": 1.18, "its_most_changed_bonds_free_and_adsorbed_ang": {"Zr–N": [[2.058, 2.314], [2.059, 2.264], [2.058, 2.098], [2.058, 2.037]], "C–H": [[1.1, 1.122], [1.1, 1.111], [1.101, 1.111], [1.092, 1.101]], "C–N": [[1.448, 1.427], [1.448, 1.463], [1.443, 1.454], [1.443, 1.453]]}, "largest_move_in_the_slab_but_for_H_ang": {"O": 0.43}, "shortest_distance_to_its_periodic_images_ang": 6.71}, "parts_of_the_energy_eV": {"straining_the_slab": 0.96, "straining_the_adsorbate": 2.38, "joining_the_two_in_those_shapes": -6.67}, "rVV10's_term_within_the_whole_eV": -0.96, "bader_charges_e": {"net_on_the_adsorbate's_atoms": -0.17, "at_its_closest_bonds_before_and_after": {"adsorbate Zr (which had bonds to 4 N)": [2.36, 2.44], "surface O (which had bonds to 3 Y)": [-1.46, -1.42], "adsorbate N (which had bonds to 2 C and 1 Zr)": [-1.26, -1.26], "surface Y (which had bonds to 5 O)": [2.17, 2.18]}}, "dipole_of_the_free_adsorbate_debye": 0.03, "shift_of_the_vacuum_level_on_adsorption_eV": -0.25, "structure": {"about": "In Å, from the slab's nearest atom, with z along the outward normal.", "cell_ang": [[14.966, 0.0, 0.0], [-7.483, 12.961, 0.0], [0.0, 0.0, 32.0]], "adsorbate": ["Zr -0.95 -0.32 1.79", "C -0.19 0.75 4.65", "N 0.22 0.35 3.32", "C 1.62 0.64 3.07", "H 0.33 0.16 5.42", "H 0.04 1.81 4.83", "H -1.26 0.61 4.78", "H 1.84 1.71 3.16", "H 1.92 0.33 2.06", "H 2.27 0.11 3.78", "C -1.42 -3.59 1.65", "N -0.46 -2.52 1.50", "C 0.73 -2.85 2.27", "H -1.76 -3.75 2.69", "H -2.33 -3.40 1.06", "H -0.99 -4.56 1.34", "H 1.51 -2.09 2.13", "H 1.18 -3.81 1.96", "H 0.52 -2.93 3.35", "C -2.87 -1.50 3.72", "N -2.86 -0.94 2.38", "C -4.12 -1.12 1.73", "H -1.86 -1.53 4.14", "H -3.26 -2.53 3.74", "H -3.49 -0.90 4.41", "H -4.12 -0.60 0.76", "H -4.37 -2.19 1.56", "H -4.97 -0.71 2.29", "C -3.29 2.03 1.77", "N -2.00 1.66 1.22", "C -1.08 2.75 1.54", "H -4.08 1.34 1.46", "H -3.30 2.06 2.87", "H -3.60 3.04 1.44", "H -1.04 2.97 2.62", "H -0.06 2.57 1.20", "H -1.44 3.71 1.08"], "nearest_atoms_of_the_slab": ["O 0.00 0.00 0.00", "O 1.79 3.29 0.03", "Y -1.82 1.01 -1.17", "Y -0.07 -2.19 -0.94", "Y -4.22 -2.30 -1.18", "Y 0.16 4.51 -0.83", "O 1.90 -3.11 -0.53", "Y -2.05 -5.75 -0.82", "O 3.30 0.04 -0.26", "O -5.90 -0.75 -1.34", "O -0.10 -6.68 -0.29", "O -5.94 -3.43 -0.43", "Y -4.01 4.40 -1.00", "O -2.23 -1.24 -1.27", "O -0.26 2.46 -1.74", "O -5.90 3.51 -0.44", "O -0.51 -4.24 -1.61", "O -3.66 2.14 -1.45", "O -1.92 5.07 -1.62", "Y 1.70 1.39 -1.02", "Y 1.50 -5.29 -0.80", "Y -5.81 1.47 -1.24", "O -3.56 -4.35 -1.75", "O -0.02 6.66 -0.27", "O -3.90 -6.54 0.05", "Y 3.80 -2.02 -0.81"]}}, "orbital_levels_from_the_vacuum_eV": {"about": "A thin slab's edges differ from a thick crystal's, and may be those of either face. An empty level within 1.2 eV of the vacuum is left out.", "r²SCAN+rVV10": {"clean_slab_over_the_whole_zone": {"highest_filled": -5.7, "lowest_empty": -2.19}, "free_adsorbate": {"highest_filled": -4.71}, "with_the_adsorbate_on_the_mesh": {"highest_filled": -4.71, "lowest_empty": -1.89, "shares_of_those_on_the_adsorbate": [0.95, 0.03]}}, "HSE06": {"clean_slab_over_the_whole_zone": {"highest_filled": -6.37, "lowest_empty": -1.99}, "free_adsorbate": {"highest_filled": -5.35}, "with_the_adsorbate_on_the_mesh": {"highest_filled": -5.31, "lowest_empty": -1.71, "shares_of_those_on_the_adsorbate": [0.96, 0.02]}}}, "runs_below": "They are those on the slab with its adsorbate, and any that ran out of memory. The references' had like inputs, and are left out with their warnings. The first steps were stopped after six on purpose, which the DFT code can call a failure.", "run_times": ["run in the DFT code that needed more memory, 2 runs: 66 to 450 s each on 8 vCPUs (AMD EPYC).", "relaxations with a learned potential, and not DFT (157 atoms): 43 s on one shared H100.", "search for poses with the learned potential PET-MAD-S 1.6.0 and D3 (157 atoms): 2,845 s on 16 vCPUs (AMD EPYC).", "r²SCAN+rVV10 first steps from several poses in the DFT code, 3 runs (157 atoms): 457 to 2,047 s each on 8 vCPUs (AMD EPYC, Intel Xeon).", "r²SCAN+rVV10 relaxation, 3 runs (157 atoms): 345 to 802 s each on 8 vCPUs (Intel Xeon).", "r²SCAN+rVV10 single point, 2 runs (157 atoms): 213 to 727 s each on 16 vCPUs (AMD EPYC, Intel Xeon).", "rev-vdW-DF2 and RPBE single points (157 atoms): 81 s on 8 vCPUs (AMD EPYC).", "HSE06 single point (157 atoms): 1,055 s on 8 vCPUs (AMD EPYC).", "ωB97M-V single point (157 atoms): 3,197 s on 16 vCPUs (Intel Xeon)."]}